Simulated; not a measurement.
{"formula": "Fe2Rh", "space_group": "P4/mmm", "property": "optical response and colour of a metal", "method": {"name": "r²SCAN", "program": "dft", "known_error": "In our tests on 21 metals, its reflectance near 633 nm missed the measured one by 4 percentage points in the median, but by 19 to 28 in copper, TiN and AuAl₂, and in an earlier test by 38 in VN."}, "notes": ["The spectrum is that of independent particles, without local fields or spin–orbit coupling. The free electrons' damping isn't calculated, but taken as 0.1 eV. The transitions between bands are smeared by 0.1 eV, and their lifetimes, which would smooth peaks and dips, are left out.", "A reflectance is a flat surface's at normal incidence, and the colour is that of its mirror reflection in daylight. They and ε are means over polarisations. The film is free-standing and has that mean ε, and the sunlight is AM1.5G. The sphere is far smaller than the wavelength, and a value for a range is a mean over photon energy. The dip is the lowest clear local minimum from 390 to 750 nm, and its place is only rough.", "These are the figures of the magnetic order that is given, and can change much with that order. The plasma energy and colour can be far off if the moments are false.", "The lowest plasmon is taken as the first energy at which ε₁ rises through zero with an ε₂ under 2, or under 5 if that zero is sharp. The strongest peak of energy loss can lie far higher. Over 8 eV ε₁ often grazes zero, so the plasmon can be many eV wide, and another zero could have counted. Its energy hasn't been tested against measurement.", "The remaining notes are on the crystal's structure and ground state.", "r²SCAN puts the magnetic metals Cr, Fe and Co too low in energy beside many of their compounds, so one that has been made can seem unstable, most of all where that element is among its competing phases.", "r²SCAN can give a metal moments that are too large, or that the real one lacks, and can choose the wrong order."], "caution": "The crystal's structure or ground state is in some doubt; see the notes after the results.", "values": {"unscreened_plasma_energy_of_free_electrons_eV": 4.9, "least_unscreened_plasma_energy_over_polarisations_eV": 4.8, "polarisation_of_plasmon_and_onset": "none, as they are those of the mean ε", "lowest_plasmon_eV": 8.75, "interband_onset_eV": null, "reflectance_percent": {"450 nm": 60, "550 nm": 58, "633 nm": 54, "650 nm": 53}, "permittivity_at_633_nm": {"ε1": 7.2, "ε2": 26}, "dip_in_reflectance": {"wavelength_nm": 690, "reflectance_percent": 52}, "interband_ε2": {"0.5 eV": 41, "0.75 eV": 50, "1 eV": 38, "1.25 eV": 29, "1.5 eV": 24, "2 eV": 26, "3 eV": 20, "5 eV": 6.5}, "colour_CIELAB": {"L*": 80, "a*": -2, "b*": -2, "C*": 3}, "sunlight_absorbed_by_an_opaque_piece_percent": 39, "daylight_through_a_10_nm_film_percent": 15, "width_of_hyperbolic_range_eV": 0.0, "absorption_of_a_small_sphere_in_water_um2_per_um3": {"400 to 700 nm": 10, "700 to 1350 nm": 5.1}, "mean_interband_ε2_from_800_to_2500_nm": 37}, "structure": {"cell": {"a": 2.946, "c": 8.873}, "sites": [["Fe", "1a", 0, 0, 0], ["Fe", "1d", 0.5, 0.5, 0.5], ["Fe", "2g", 0, 0, 0.3438], ["Rh", "2h", 0.5, 0.5, 0.1702]], "relaxed_in": "r²SCAN", "starting_structure": "a calculated one from the Alexandria database"}, "ground_state": {"method": "r²SCAN", "program": "dft", "energy_above_hull_meV_per_atom": 3, "magnetic_order": "ferromagnetic"}, "notes_on_the_results": {"notes": ["The free electrons' plasma energy is 4.90 eV (5.0 across c and 4.8 along c). The mean ε₁ first rises through zero at 1.52 eV, but with an ε₂ of 25 that is too damped to count as a plasmon. The lowest zero that is sharp, or has little loss, is the plasmon at 8.75 eV.", "Up to 8 eV, the mean ε₂ of the transitions between bands has a local peak of 29 at 2.2 eV. It is already over 1 at 0.3 eV, the lowest energy that is looked at, so no onset is given. A clear window, in which it stays under 1 just above the plasmon, is looked for only where the plasmon lies under 5 eV.", "At 633 nm, depending on the polarisation, it reflects 55% across c and 52% along c, a contrast of 4 points by the unrounded values.", "The absorption of a small sphere of it in water has no strong, clear peak between 0.5 and 5 eV, but rises to 77 μm² per μm³ by 5 eV. The sphere's plasmon needs ε₁ near −3.5 and a small ε₂.", "From 2.29 eV to 2.62 eV, ε₁ is negative for one polarisation and positive for another, and that is the widest of several such stretches. But to count as hyperbolic it has to be larger in size than ε₂ in both, and no such range is 0.05 eV wide. Within that stretch it comes nearest at 2.48 eV, where ε is −2.7 + 27i across c and 2.6 + 25i along c.", "The remaining notes are on the crystal's structure and ground state.", "The ground state leaves out spin–orbit coupling, which is strong on Rh, and can change or remove the moments, and with them the order and any gap."]}, "run_times": {"this_property": ["r²SCAN single point with independent-particle optics (6 atoms, 1,152 k-points, 113 bands, k·p interpolation between the k-points, spin-polarised): 4.1 min on 4 vCPUs (Intel Xeon)."]}}